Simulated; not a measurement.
{"formula": "Nb2NiSe2S4", "space_group": "C2/m", "property": "band gap", "method": {"name": "HSE06, without phonons or spin–orbit coupling", "program": "dft", "known_error": "In our tests HSE06 closed several narrow gaps, of up to 0.3 eV, and an optical one of 0.75 eV. A zero can also be false where the real crystal has a lower symmetry."}, "notes": ["The calculation keeps the crystal's symmetry, so it could miss a gap that needs orbitals or charges to order, or atoms to pair."], "structure": {"cell": {"a": 12.18, "b": 3.317, "c": 9.865, "beta": 116.62}, "sites": [["Ni", "2a", 0, 0, 0], ["Nb", "4i", 0.3204, 0, 0.7107], ["Se", "4i", 0.0024, 0, 0.7663], ["S", "4i", 0.1997, 0, 0.116], ["S", "4i", 0.335, 0, 0.4555]], "relaxed_in": "r²SCAN+rVV10", "starting_structure": "a calculated one from the Open Quantum Materials Database"}, "values": {"band_gap_eV": 0.0}, "ground_state": {"method": "r²SCAN+rVV10", "program": "dft", "energy_above_hull_meV_per_atom": 30, "band_gap_eV": 0.0, "magnetic_order": "none"}, "run_times": {"this_property": ["HSE06 single point with band energies (9 atoms, 108 k-points, bands at 12 k-points): 3.9 min on 16 vCPUs (AMD EPYC).", "HSE06 single point (9 atoms, 108 k-points): 68 s on 16 vCPUs (AMD EPYC).", "Together these used 80 vCPU-minutes."]}}